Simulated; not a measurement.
{"formula": "CaMg3Si3O10", "space_group": "P-1", "property": "orbital make-up of the electronic states", "method": {"name": "r²SCAN, with Löwdin's projections of the states", "program": "our DFT code", "known_error": "In our tests on 61 crystals, our DFT code and VASP agreed within 0.05 eV on a centre and 1 point on a share nine times in ten, but another choice of orbitals often changes a share by 10 to 60% of itself, and typically moves a centre by 0.1 eV, or by 0.3 for an early metal's d and 0.7 for a metal's p."}, "notes": ["Our DFT code projects the states on free atoms' orbitals, made orthogonal by Löwdin's method, and our own script averages over energy, so counts and shares are approximate.", "A shell's centre is the mean energy of the middle 80% of its filled states, over all its element's atoms, and its marks are the means around their 10% and 90% points. Its count includes its share of the bonds, so a formally empty shell has one too.", "What a shell has below the lowest energy that is counted, as in the 2s bands of N, O and F, is left out, so its count can be short.", "Energies are from the valence-band top, and states are counted down to −12 eV. A shell may have gaps between its marks, so its centre is a mean and needn't be a level. Weight in a distant band can pull a mark far out, and the centre too.", "The shares of the highest filled and the lowest empty state are means over any states that are degenerate with them. Those within 0.3 eV can differ, since a flatter band nearby can outweigh that state.", "The empty d shell of Ca is projected on for the shares, and not for the counts.", "The d shell of Ca is wide enough to take in part of the neighbours' states, so its weight in the filled states can be too high.", "The remaining notes are on the crystal's structure and ground state.", "The gap in r²SCAN is typically 20 to 30% too narrow, by our tests."], "caution": "Some of these results are doubtful; see the notes after them.", "values": {"filled_shells": {"Si 3p": {"electrons_per_atom": 0.9, "centre_eV": -5.89, "lower_mark_eV": -8.5, "upper_mark_eV": -3.3}, "O 2p": {"electrons_per_atom": 5.3, "centre_eV": -3.8, "lower_mark_eV": -7.1, "upper_mark_eV": -1.1}}, "shares_within_0.3_eV_of_the_valence_band_top_percent": {"O 2p": 96, "the rest": 3}, "shares_within_0.3_eV_of_the_conduction_band_bottom_percent": {"O 2p": 4, "Si 3p": 1, "the rest": 94}, "shares_of_the_highest_filled_state_percent": {"O 2p": 97, "the rest": 3}, "shares_of_the_lowest_empty_state_percent": {"O 2p": 2, "Si 3p": 1, "the rest": 97}}, "structure": {"cell": {"a": 8.826, "b": 9.719, "c": 10.284, "alpha": 64.37, "beta": 83.97, "gamma": 65.81}, "sites": [["Ca", "2i", 0.1167, 0.6317, 0.5723], ["Ca", "2i", 0.1315, 0.619, 0.0509], ["Mg", "1a", 0, 0, 0], ["Mg", "1h", 0.5, 0.5, 0.5], ["Mg", "2i", 0.2436, 0.7446, 0.2526], ["Mg", "2i", 0.3326, 0.8471, 0.4595], ["Mg", "2i", 0.347, 0.8339, 0.9499], ["Mg", "2i", 0.4343, 0.9311, 0.1586], ["Mg", "2i", 0.4362, 0.9423, 0.6548], ["Si", "2i", 0.0616, 0.9485, 0.6951], ["Si", "2i", 0.1594, 0.2268, 0.752], ["Si", "2i", 0.1693, 0.2298, 0.2444], ["Si", "2i", 0.2662, 0.3378, 0.4497], ["Si", "2i", 0.279, 0.3344, 0.939], ["Si", "2i", 0.4525, 0.5637, 0.7984], ["O", "2i", 0.0009, 0.2, 0.2987], ["O", "2i", 0.0103, 0.7788, 0.1782], ["O", "2i", 0.1021, 0.8758, 0.3763], ["O", "2i", 0.1169, 0.8749, 0.8671], ["O", "2i", 0.1259, 0.3211, 0.5722], ["O", "2i", 0.141, 0.341, 0.0645], ["O", "2i", 0.1604, 0.3661, 0.3049], ["O", "2i", 0.1792, 0.3684, 0.7951], ["O", "2i", 0.2128, 0.9577, 0.5933], ["O", "2i", 0.2289, 0.9449, 0.0747], ["O", "2i", 0.2761, 0.5082, 0.425], ["O", "2i", 0.3077, 0.5017, 0.9026], ["O", "2i", 0.3307, 0.0655, 0.7856], ["O", "2i", 0.3364, 0.0673, 0.2884], ["O", "2i", 0.3722, 0.6013, 0.1357], ["O", "2i", 0.3769, 0.6165, 0.6371], ["O", "2i", 0.43, 0.1684, 0.4833], ["O", "2i", 0.4366, 0.1635, 0.9916], ["O", "2i", 0.443, 0.7293, 0.339], ["O", "2i", 0.463, 0.7151, 0.819]], "relaxed_in": "r²SCAN", "starting_structure": "a calculated one from the Materials Project"}, "ground_state": {"method": "r²SCAN", "program": "our DFT code", "energy_above_hull_meV_per_atom": 59, "magnetic_order": "none"}, "notes_on_the_results": {"notes": ["The rest of the states lies in shells that aren't named, such as most elements' outer s, or in no orbital, as between the atoms. At the conduction-band bottom it is so large that the named shells are a poor description. Most metals' empty p shells aren't projected on, so their neighbours' counts and shares take in part of that weight."]}, "run_times": {"this_property": ["Our DFT code, r²SCAN single point with density of states, 2 runs (68 atoms, 3×3×3 k-mesh, 294-point k-mesh for the density of states): 9.4 to 12 min each on 16 vCPUs (Intel Xeon).", "Of these, the runs added for the analysis of the shells (methods run: r²SCAN) used 2.5 vCPU-hours.", "Of these, the runs added for the analysis of the band edges (methods run: r²SCAN) used 3.3 vCPU-hours.", "A calculation may also rest on runs that weren't added for it."]}}